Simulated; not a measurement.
{"case": "S in place of P at the interface of In₀.₅Al₀.₅P on In₀.₅Ga₀.₅P(001)", "method": "The results below are calculated by density functional theory, and not measured. Each follows the name of its functional. The learned potential PET-MAD relaxed 72 starting structures. From its lowest and displacements of the best, r²SCAN in our DFT code (PAW, 500 eV, Gaussian smearing of 0.1 eV) relaxed 18 to 0.02 eV/Å on a shifted 3×3 k-mesh, and gave the listed sites' values on 7×7. The cell keeps the clean superlattice's size. HSE06, also in our DFT code, ran on the whole cell at r²SCAN's structures. Its value is its difference from r²SCAN on 3×3, added to r²SCAN's. Taking that on 2×2 instead moves the energies and shifts that are given by up to 0.01 eV. Band edges are the bulk crystal's in the same functional, placed in the cell by the potential at its atoms. For the lower density, only each region's lowest site, and any undistorted rival of a distorted one, were relaxed again by r²SCAN in a wider cell, with spin where they had it and values on 4×4. The meshes leave a change of under about 0.03 eV between the densities unresolved. A site has spin only where a moment is given. Nothing has spin–orbit coupling.", "check_against_measurements": "Eight partition energies, of B, P and As between Si or Ge and SiGe and of Be and Zn at junctions on GaAs and InP, were compared with values worked out from measured concentrations, after scaling to the measured alloy where that differed. r²SCAN had the preferred side right in all eight and missed them by 0.05 eV (root mean square), and HSE06 by 0.07 eV, against 0.12 eV for guessing no preference. Arsenic was tested only against Ge, and the values on Si are means over two ordered alloys, of which that with 25% Ge gave P no preference. No measurement tested the segregation energies to the interface itself, the shifts, the offsets, any interstitial, any other dopant or host, or any other sort of junction.", "numerical_checks": "In 13 cases at such junctions, r²SCAN single points in VASP came within 0.02 eV of our DFT code's for one segregation energy each and any shift, and a finer k-mesh moved those by up to 0.02 eV. A longer search found no lower site for that energy. In eight more, with Li, Na, Cu, Br, Tl, Pb, Sc and Cd, r²SCAN in VASP came within 0.03 eV.", "limits": "This is one ordered interface at 0 K, with one dopant atom in each cell. It has no steps, dislocations, vacancies, clusters or second phases, which can dominate a real sample, and nothing tests whether so much of the dopant would dissolve.", "interface": "Calculated figures here are r²SCAN's, unless another method is named. The cell is a coherent (001) superlattice of 28 Å of In₀.₅Ga₀.₅P and 28 Å of In₀.₅Al₀.₅P, in the zinc-blende structure, at r²SCAN's lattice constant of In₀.₅Ga₀.₅P (a = 5.679 Å). The In₀.₅Al₀.₅P is compressed by 0.1% in the plane. The In₀.₅Ga₀.₅P is an ordered stand-in for the random alloy, in which every P has two In and two Ga neighbours. Its cations have the CuAu order, along an axis in the interface's plane. The In₀.₅Al₀.₅P is an ordered stand-in for the random alloy, in which every P has two In and two Al neighbours. Its cations have the CuAu order, along an axis in the interface's plane. The two crystals share a plane of P at each interface, which is counted with the crystal below it. The atoms and the period were relaxed in r²SCAN from the ideal lattice's sites. No intermixed or stepped interface was tried, and there are no dislocations.", "definitions": "The segregation energy is that of the cell with S on the lowest site found at the interface, less that with it on the lowest found in one side's interior, both in place of P. It is negative where the dopant prefers the interface, which reaches from about 3.5 Å under the boundary to 3.6 Å over it. The boundary is the height at which In₀.₅Ga₀.₅P, below, meets In₀.₅Al₀.₅P. The energies in sites count from that lowest site at the interface. Every cell is neutral and has one dopant, so in an interior too the dopants form a sheet. Its carriers can pass to the other side, 1 to 2 nm away, so that reference isn't a bulk crystal's at a set Fermi level. The shift is the rise that the dopant gives to the bands of In₀.₅Al₀.₅P against those of In₀.₅Ga₀.₅P, from the electrostatic potential at each side's deep atoms, followed along its slope to the boundary. Only one of the cell's two interfaces is doped. An offset is the edge of In₀.₅Al₀.₅P less that of In₀.₅Ga₀.₅P. It wasn't tried in place of In, Ga or Al or as an interstitial, where it may lie lower.", "dopant_density_in_1e14_per_cm2": 1.55, "segregation_energy_eV": {"from the interior of In₀.₅Ga₀.₅P": {"r2SCAN": 0.01, "HSE06": -0.01}, "from the interior of In₀.₅Al₀.₅P": {"r2SCAN": 0.0, "HSE06": 0.0}}, "band_offset_shift_eV": {"r2SCAN": null, "HSE06": null}, "lowest_site_at_the_interface": {"relaxed_in": "r2SCAN", "place": "the second atomic layer of In₀.₅Al₀.₅P", "sort": "in place of P", "height_over_the_boundary_A": 2.8, "neighbours": "2 Al at 2.42 Å and 2 In at 2.67 Å", "replaces_atom": 85}, "partition_energy_eV": {"inside In₀.₅Al₀.₅P less inside In₀.₅Ga₀.₅P": {"r2SCAN": 0.01, "HSE06": -0.01}}, "band_offsets_eV": {"r2SCAN": {"clean": {"valence": -0.23, "conduction": 0.32}}, "HSE06": {"clean": {"valence": -0.23, "conduction": 0.28}}}, "at_a_lower_density_in_r2SCAN": {"dopant_density_in_1e14_per_cm2": 0.78, "segregation_energy_eV": {"from the interior of In₀.₅Ga₀.₅P": 0.0, "from the interior of In₀.₅Al₀.₅P": 0.0}, "band_offset_shift_eV": null, "neighbours_at_the_interface": "2 Al at 2.42 Å and 2 In at 2.66 to 2.67 Å"}, "sites": [{"relaxed_in": "r2SCAN", "place": "the interior of In₀.₅Ga₀.₅P", "sort": "in place of P", "height_over_the_boundary_A": -14.2, "neighbours": "2 Ga at 2.48 Å and 2 In at 2.60 Å", "replaces_atom": 37, "counts_as_the_interface": false, "energy_eV": {"r2SCAN": -0.01, "HSE06": 0.01}}, {"relaxed_in": "r2SCAN", "place": "the seventh atomic layer of In₀.₅Ga₀.₅P", "sort": "in place of P", "height_over_the_boundary_A": -8.5, "neighbours": "2 Ga at 2.49 Å and 2 In at 2.59 Å", "replaces_atom": 53, "counts_as_the_interface": false, "energy_eV": {"r2SCAN": 0.0}}, {"relaxed_in": "r2SCAN", "place": "the third atomic layer of In₀.₅Ga₀.₅P", "sort": "in place of P", "height_over_the_boundary_A": -2.8, "neighbours": "2 Ga at 2.48 to 2.50 Å and 2 In at 2.60 Å", "replaces_atom": 69, "counts_as_the_interface": true, "energy_eV": {"r2SCAN": 0.04}, "band_offset_shift_eV": {"r2SCAN": null}}, {"relaxed_in": "r2SCAN", "place": "the first atomic layer of In₀.₅Ga₀.₅P", "sort": "in place of P", "height_over_the_boundary_A": 0.1, "neighbours": "1 Al at 2.37 Å, 1 Ga at 2.58 Å and 2 In at 2.61 to 2.62 Å", "replaces_atom": 77, "counts_as_the_interface": true, "energy_eV": {"r2SCAN": 0.01, "HSE06": 0.02}, "band_offset_shift_eV": {"r2SCAN": null, "HSE06": null}}, {"relaxed_in": "r2SCAN", "place": "the second atomic layer of In₀.₅Al₀.₅P", "sort": "in place of P", "height_over_the_boundary_A": 2.8, "neighbours": "2 Al at 2.42 Å and 2 In at 2.67 Å", "replaces_atom": 85, "counts_as_the_interface": true, "energy_eV": {"r2SCAN": 0.0, "HSE06": 0.0}, "band_offset_shift_eV": {"r2SCAN": null, "HSE06": null}}, {"relaxed_in": "r2SCAN", "place": "the interior of In₀.₅Al₀.₅P", "sort": "in place of P", "height_over_the_boundary_A": 14.2, "neighbours": "2 Al at 2.42 Å and 2 In at 2.68 Å", "replaces_atom": 117, "counts_as_the_interface": false, "energy_eV": {"r2SCAN": 0.0, "HSE06": 0.0}}], "change_in_an_electrons_potential_energy": {"about": "In r²SCAN, with the dopant on that lowest site: the median over the other atoms in slices of 4 Å, against the deep atoms of In₀.₅Ga₀.₅P.", "height_over_the_boundary_A": [-26, -22, -18, -14, -10, -6, -1, 2, 6, 10, 14, 18, 22, 26, 28], "eV": [0.01, 0.02, 0.02, 0.01, -0.03, -0.11, -0.24, -0.43, -0.33, -0.17, -0.11, -0.07, -0.04, -0.02, -0.01]}, "why_null": ["For r²SCAN's shift, HSE06's shift, the lower density's shift and a shift in sites: the doped cell has a partly filled band or bent bands, so that the shift depends on where it's read."], "structures": {"about": "Cartesian positions in Å, both relaxed in r²SCAN. The doped one has the lowest site at the interface, and began from PET-MAD's relaxed structure. Atoms count from 1.", "cell": [[8.032, 0.0, 0.0], [0.0, 8.032, 0.0], [0.0, 0.0, 56.7948]], "boundary_z": 27.65, "clean": ["In 0.000 -0.001 0.709", "In 4.016 4.017 0.709", "Ga 4.015 0.001 0.718", "Ga 0.000 4.015 0.718", "P 2.092 -0.088 2.131", "P 6.108 3.928 2.131", "P 5.939 0.087 2.131", "P 1.923 4.103 2.131", "In 2.006 2.008 3.546", "In 6.024 6.024 3.546", "Ga 2.008 6.024 3.549", "Ga 6.022 2.008 3.549", "P 4.099 1.923 4.965", "P 0.085 5.938 4.965", "P 3.931 6.111 4.965", "P -0.088 2.094 4.965", "In -0.001 0.000 6.382", "In 4.013 4.017 6.383", "Ga 4.015 0.001 6.382", "Ga -0.002 4.016 6.383", "P 2.093 -0.084 7.800", "P 6.108 3.932 7.800", "P 5.936 0.088 7.800", "P 1.920 4.103 7.800", "In 2.003 2.009 9.218", "In 6.021 6.026 9.218", "Ga 2.006 6.026 9.217", "Ga 6.019 2.010 9.217", "P 4.098 1.927 10.635", "P 0.083 5.941 10.635", "P 3.927 6.114 10.635", "P -0.090 2.097 10.635", "In -0.005 0.003 12.053", "In 4.010 4.020 12.053", "Ga 4.011 0.005 12.052", "Ga -0.005 4.019 12.052", "P 2.089 -0.079 13.470", "P 6.104 3.936 13.470", "P 5.933 0.092 13.470", "P 1.916 4.108 13.471", "In 2.001 2.014 14.888", "In 6.017 6.030 14.887", "Ga 2.002 6.031 14.888", "Ga 6.017 2.014 14.887", "P 4.095 1.931 16.305", "P 0.079 5.945 16.305", "P 3.924 6.118 16.305", "P -0.093 2.101 16.305", "In -0.006 0.007 17.723", "In 4.009 4.025 17.724", "Ga 4.009 0.009 17.723", "Ga -0.008 4.023 17.723", "P 2.088 -0.077 19.141", "P 6.103 3.939 19.141", "P 5.931 0.095 19.140", "P 1.914 4.110 19.140", "In 2.003 2.016 20.559", "In 6.019 6.033 20.559", "Ga 2.002 6.032 20.558", "Ga 6.018 2.016 20.558", "P 4.097 1.931 21.976", "P 0.081 5.945 21.976", "P 3.924 6.117 21.976", "P -0.092 2.100 21.976", "In -0.002 0.006 23.395", "In 4.012 4.024 23.395", "Ga 4.012 0.008 23.391", "Ga -0.005 4.022 23.392", "P 2.093 -0.081 24.811", "P 6.108 3.936 24.811", "P 5.933 0.088 24.809", "P 1.916 4.102 24.810", "In 2.009 2.010 26.233", "In 6.024 6.029 26.233", "Ga 2.007 6.026 26.224", "Ga 6.024 2.011 26.223", "P 4.107 1.921 27.649", "P 0.090 5.936 27.649", "P 3.925 6.110 27.648", "P -0.090 2.093 27.648", "In 0.003 -0.001 29.070", "In 4.018 4.015 29.071", "Al 4.018 -0.002 29.066", "Al 0.001 4.014 29.065", "P 2.102 -0.095 30.490", "P 6.117 3.923 30.490", "P 5.936 0.083 30.490", "P 1.918 4.098 30.490", "In 2.013 2.001 31.914", "In 6.028 6.019 31.915", "Al 2.011 6.017 31.911", "Al 6.028 2.003 31.911", "P 4.112 1.911 33.335", "P 0.095 5.926 33.335", "P 3.929 6.106 33.335", "P -0.086 2.091 33.335", "In 0.005 -0.007 34.757", "In 4.020 4.008 34.758", "Al 4.022 -0.008 34.756", "Al 0.004 4.008 34.757", "P 2.104 -0.099 36.179", "P 6.119 3.917 36.179", "P 5.939 0.081 36.179", "P 1.922 4.098 36.180", "In 2.014 1.999 37.602", "In 6.029 6.015 37.602", "Al 2.014 6.016 37.601", "Al 6.029 1.999 37.601", "P 4.112 1.910 39.024", "P 0.096 5.926 39.024", "P 3.931 6.107 39.024", "P -0.085 2.091 39.024", "In 0.004 -0.007 40.446", "In 4.019 4.009 40.446", "Al 4.021 -0.008 40.447", "Al 0.003 4.009 40.446", "P 2.103 -0.096 41.868", "P 6.117 3.920 41.868", "P 5.938 0.085 41.869", "P 1.921 4.101 41.868", "In 2.010 2.003 43.290", "In 6.026 6.019 43.291", "Al 2.010 6.019 43.290", "Al 6.027 2.003 43.291", "P 4.109 1.914 44.712", "P 0.092 5.930 44.712", "P 3.928 6.111 44.713", "P -0.088 2.096 44.714", "In 0.000 -0.004 46.135", "In 4.015 4.013 46.134", "Al 4.017 -0.002 46.135", "Al 0.000 4.014 46.135", "P 2.098 -0.090 47.557", "P 6.114 3.926 47.557", "P 5.935 0.091 47.558", "P 1.918 4.107 47.557", "In 2.007 2.008 48.979", "In 6.024 6.025 48.979", "Al 2.008 6.024 48.980", "Al 6.024 2.009 48.980", "P 4.106 1.918 50.401", "P 0.090 5.934 50.402", "P 3.926 6.117 50.402", "P -0.091 2.101 50.402", "In 0.000 0.001 51.822", "In 4.015 4.017 51.822", "Al 4.016 0.002 51.826", "Al -0.001 4.018 51.826", "P 2.096 -0.091 53.247", "P 6.112 3.926 53.247", "P 5.935 0.094 53.246", "P 1.919 4.109 53.246", "In 2.008 2.009 54.666", "In 6.023 6.026 54.666", "Al 2.007 6.025 54.671", "Al 6.024 2.010 54.672", "P 4.102 1.918 56.089", "P 0.085 5.933 56.088", "P 3.929 6.115 56.088", "P -0.087 2.098 56.088"], "doped": ["In -0.001 0.001 0.709", "In 4.015 4.017 0.709", "Ga 4.015 0.001 0.718", "Ga -0.001 4.017 0.717", "P 2.091 -0.085 2.131", "P 6.107 3.931 2.131", "P 5.939 0.090 2.131", "P 1.923 4.106 2.131", "In 2.008 2.011 3.546", "In 6.024 6.027 3.545", "Ga 2.008 6.027 3.549", "Ga 6.024 2.011 3.548", "P 4.101 1.926 4.965", "P 0.085 5.942 4.965", "P 3.931 6.114 4.965", "P -0.085 2.098 4.965", "In 0.001 0.004 6.381", "In 4.017 4.020 6.381", "Ga 4.017 0.004 6.382", "Ga 0.001 4.020 6.382", "P 2.095 -0.080 7.799", "P 6.110 3.935 7.800", "P 5.939 0.092 7.799", "P 1.923 4.107 7.799", "In 2.010 2.014 9.216", "In 6.026 6.030 9.216", "Ga 2.010 6.030 9.216", "Ga 6.025 2.014 9.216", "P 4.103 1.929 10.634", "P 0.088 5.945 10.634", "P 3.932 6.117 10.634", "P -0.084 2.101 10.634", "In 0.002 0.007 12.051", "In 4.018 4.023 12.050", "Ga 4.018 0.007 12.051", "Ga 0.003 4.024 12.050", "P 2.096 -0.078 13.470", "P 6.113 3.939 13.467", "P 5.941 0.094 13.469", "P 1.925 4.110 13.469", "In 2.011 2.016 14.886", "In 6.027 6.032 14.885", "Ga 2.011 6.032 14.886", "Ga 6.027 2.018 14.883", "P 4.106 1.933 16.302", "P 0.088 5.947 16.305", "P 3.934 6.119 16.304", "P -0.084 2.104 16.303", "In 0.002 0.010 17.719", "In 4.019 4.025 17.721", "Ga 4.020 0.011 17.718", "Ga 0.003 4.025 17.722", "P 2.098 -0.073 19.133", "P 6.112 3.938 19.141", "P 5.941 0.094 19.140", "P 1.925 4.112 19.140", "In 2.011 2.017 20.554", "In 6.027 6.033 20.557", "Ga 2.011 6.040 20.550", "Ga 6.027 2.016 20.557", "P 4.103 1.931 21.977", "P 0.092 5.950 21.973", "P 3.930 6.122 21.973", "P -0.082 2.102 21.976", "In -0.002 0.008 23.392", "In 4.021 4.030 23.386", "Ga 4.019 0.009 23.390", "Ga 0.001 4.029 23.383", "P 2.096 -0.080 24.812", "P 6.116 3.947 24.805", "P 5.937 0.094 24.818", "P 1.924 4.105 24.810", "In 2.014 2.013 26.228", "In 6.025 6.037 26.232", "Ga 2.014 6.027 26.218", "Ga 6.016 2.019 26.222", "P 4.100 1.906 27.664", "P 0.098 5.934 27.657", "P 3.926 6.108 27.657", "P -0.087 2.110 27.647", "In -0.091 0.008 29.012", "In 4.021 4.008 29.063", "Al 4.054 -0.014 29.047", "Al -0.010 4.016 29.074", "S 2.122 -0.125 30.503", "P 6.110 3.925 30.497", "P 5.917 0.079 30.510", "P 1.919 4.111 30.479", "In 1.994 2.095 31.985", "In 6.021 6.014 31.935", "Al 2.015 5.972 31.947", "Al 6.013 2.007 31.915", "P 4.101 1.903 33.337", "P 0.093 5.928 33.334", "P 3.921 6.102 33.340", "P -0.116 2.080 33.345", "In -0.014 -0.017 34.776", "In 4.006 4.005 34.773", "Al 4.006 -0.015 34.770", "Al -0.002 4.009 34.762", "P 2.089 -0.098 36.186", "P 6.113 3.915 36.186", "P 5.920 0.079 36.187", "P 1.908 4.096 36.183", "In 1.999 2.001 37.616", "In 6.014 6.012 37.618", "Al 1.999 6.014 37.611", "Al 6.017 1.999 37.613", "P 4.099 1.910 39.029", "P 0.083 5.928 39.030", "P 3.915 6.107 39.030", "P -0.099 2.088 39.031", "In -0.006 -0.008 40.458", "In 4.007 4.008 40.455", "Al 4.008 -0.007 40.454", "Al -0.008 4.009 40.453", "P 2.093 -0.097 41.876", "P 6.107 3.920 41.873", "P 5.926 0.084 41.874", "P 1.909 4.100 41.874", "In 2.001 2.002 43.298", "In 6.017 6.018 43.298", "Al 2.002 6.018 43.297", "Al 6.017 2.002 43.296", "P 4.101 1.913 44.717", "P 0.084 5.929 44.717", "P 3.919 6.109 44.718", "P -0.097 2.094 44.717", "In -0.006 -0.005 46.140", "In 4.011 4.011 46.141", "Al 4.011 -0.004 46.139", "Al -0.006 4.012 46.140", "P 2.093 -0.094 47.560", "P 6.109 3.922 47.561", "P 5.928 0.087 47.561", "P 1.912 4.103 47.561", "In 2.004 2.005 48.983", "In 6.020 6.021 48.983", "Al 2.004 6.021 48.983", "Al 6.020 2.005 48.983", "P 4.102 1.915 50.404", "P 0.086 5.931 50.404", "P 3.922 6.113 50.404", "P -0.094 2.097 50.404", "In -0.003 -0.002 51.824", "In 4.013 4.014 51.824", "Al 4.013 -0.002 51.827", "Al -0.003 4.014 51.827", "P 2.093 -0.092 53.248", "P 6.109 3.924 53.248", "P 5.932 0.091 53.248", "P 1.916 4.107 53.248", "In 2.006 2.008 54.666", "In 6.022 6.023 54.666", "Al 2.006 6.024 54.672", "Al 6.022 2.008 54.672", "P 4.100 1.918 56.089", "P 0.084 5.934 56.089", "P 3.928 6.115 56.089", "P -0.088 2.099 56.089"]}, "run_times": ["r²SCAN relaxation in our DFT code, 19 runs (160 atoms): 151 to 333 s each on 16 vCPUs (AMD EPYC, Intel Xeon).", "search of the dopant's sites with the learned potential PET-MAD (160 atoms): 133 s on 16 vCPUs (AMD EPYC).", "r²SCAN single point in our DFT code, 16 runs (160 atoms): 44 to 294 s each on 16 vCPUs (AMD EPYC).", "r²SCAN single point in our DFT code, 11 runs (160 to 320 atoms): 246 to 593 s each on 32 vCPUs (AMD EPYC).", "HSE06 single point in our DFT code, 9 runs (160 atoms): 101 to 418 s each on 32 vCPUs (AMD EPYC).", "HSE06 single point in our DFT code (160 atoms): 191 s on 16 vCPUs (AMD EPYC).", "r²SCAN relaxation in our DFT code, 4 runs (320 atoms): 130 to 234 s each on 32 vCPUs (AMD EPYC).", "r²SCAN band edges of a bulk crystal in our DFT code, 4 runs (8 atoms): 6 to 13 s each on 16 vCPUs (AMD EPYC).", "HSE06 band edges of a bulk crystal in our DFT code, 2 runs (8 atoms): 25 to 29 s each on 16 vCPUs (AMD EPYC)."]}